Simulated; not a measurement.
{"formula": "Rb2La2CeO6", "space_group": "C2/m", "property": "relaxed structure and formation energy", "method": {"name": "r²SCAN", "program": "dft", "known_error": "On oxides and halides in our tests, it missed measured formation enthalpies by 0.07 eV per atom and volumes by 1% on average. Its competing phases and elements may have used any of our builds. Put on one zero, their energies agreed within 0.13 meV per atom in nine of ten, but about one magnetic run in fifty ended in another state."}, "notes": ["A learned potential took the relaxation's first steps, and DFT finished it. No distortion of lower symmetry was looked for, except any that an order of spins or orbitals brings, so the crystal may be unstable against one.", "The hull is built from a list of measured and predicted phases of these elements, in the same method. Most of those were relaxed by a learned potential and then loosely by DFT, which in a few left the potential's cell as it was.", "A label such as O1 counts that element's sites, in the structure's order.", "The formation energy is relative to bcc Rb, double hcp La, fcc Ce and O₂ molecules.", "Our list of phases has no other structure of this formula, so none was compared.", "The gap in r²SCAN is typically 20 to 30% too narrow, by our tests."], "values": {"formation_energy_eV_per_atom": -3.032, "energy_above_hull_meV_per_atom": 40, "cohesive_energy_eV_per_atom": 5.79, "band_gap_eV": 2.71, "gap_is_direct": true, "least_direct_gap_eV": 2.71, "density_g_per_cm3": 4.92, "volume_Å3_per_atom": 21.01, "magnetic_order": "none", "dimensions_of_bonding": 3, "is_polar": false, "nearest_neighbours_Å": {"Ce–O": 2.23, "La–O": 2.4, "Rb–O": 2.98}, "neighbours": {"Rb": "6 O (2 at 2.98, 2 at 2.99 and 2 at 3.13 Å)", "La": "6 O (2 at 2.40, 2 at 2.46 and 2 at 2.47 Å) [LaO₆ octahedron, angles 75 to 104°]", "Ce": "6 O (2 at 2.23 and 4 at 2.31 Å) [CeO₆ octahedron, angles 79 to 101°]", "O1": "1 Ce at 2.23 Å, 2 La at 2.47 Å and 2 Rb at 2.99 Å", "O2": "1 Ce at 2.31 Å, 2 La at 2.40 and 2.46 Å and 2 Rb at 2.98 and 3.13 Å"}, "shortest_distances_of_other_pairs_Å": {"La–La": 3.63, "Rb–Rb": 3.65, "La–Ce": 3.67, "Rb–Ce": 3.9, "Rb–La": 3.92}, "lowest_mixture_of_other_formulas": [{"formula": "Rb2CeO3", "space_group": "C2/m", "share_of_atoms": 0.545, "formation_energy_eV_per_atom": -2.564, "structure_is_from": "the Materials Project"}, {"formula": "La2O3", "space_group": "P-3m1", "share_of_atoms": 0.455, "formation_energy_eV_per_atom": -3.683, "structure_is_from": "the Materials Project"}], "energy_above_that_mixture_meV_per_atom": 40}, "structure": {"cell": {"a": 6.385, "b": 10.98, "c": 6.902, "beta": 107.22}, "sites": [["Rb", "4g", 0, 0.1661, 0], ["La", "4h", 0, 0.3347, 0.5], ["Ce", "2c", 0, 0, 0.5], ["O", "4i", 0.2491, 0, 0.3313], ["O", "8j", 0.2075, 0.1625, 0.6663]], "relaxed_in": "r²SCAN", "before_relaxation": {"source": "a calculated one from the Alexandria database", "space_group": "C2/m", "cell": {"a": 6.402, "b": 11.03, "c": 6.974, "beta": 106.94}, "sites": [["Rb", "4g", 0, 0.1658, 0], ["La", "4h", 0, 0.3343, 0.5], ["Ce", "2c", 0, 0, 0.5], ["O", "4i", 0.2509, 0, 0.3332], ["O", "8j", 0.2072, 0.163, 0.6649]]}}, "notes_on_the_results": {"notes": ["Through its 6 O, La shares edges with 3 La and 3 Ce. Through its 6 O, Ce shares edges with 6 La. That count leaves out Rb.", "No moments survive from a start with parallel spins.", "The band gap is direct, at the zone-boundary point k = (0, 1, 0). The valence bands are as high at Γ, to within 0.01 eV. The conduction bands are as low at the zone-boundary point k = (0.5, 0.5, −0.5), to within 0.01 eV. Here k is in the reciprocal axes of the conventional cell."]}, "run_times": {"relaxation_and_ground_state": ["The learned potential PET-MAD, first guess at the structure, which DFT may not use (11 atoms): 13 s on 4 vCPUs (AMD EPYC).", "r²SCAN single point, 2 runs (11 atoms): 22 s (180 k-points) and 24 s (45 k-points, spin-polarised) on 4 vCPUs (Intel Xeon).", "r²SCAN relaxation (11 atoms, 45 k-points, 5 steps): 18 s on 4 vCPUs (Intel Xeon).", "r²SCAN single point with band energies (11 atoms, 45 k-points, bands at 97 k-points): 16 s on 16 vCPUs (Intel Xeon).", "r²SCAN single point with band energies (11 atoms, 45 k-points, bands at 32 k-points): 25 s on 4 vCPUs (Intel Xeon).", "Together these used 11 vCPU-minutes."]}}